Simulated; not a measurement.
{"material": "amorphous Nb₀.₇Si₀.₃O₁.₄₃N₀.₆₁ on InP", "family": "amorphous insulators on silicon, germanium and other cubic channels", "design": {"channel": "InP", "host": "Nb", "guest": "Si", "share": 0.3, "nitrogen": 0.3}, "what": "one periodic stack of amorphous Nb₀.₇Si₀.₃O₁.₄₃N₀.₆₁ and InP(001), with two interfaces", "formula": "In48Nb35N33O80P40Si15", "method": "A stack is periodic, with two abrupt interfaces on InP(001), and has no native oxide, interlayer, hydrogen or fixed charge. Both of the channel's faces end in In. The insulator has just enough extra anions to take the electrons of the faces' cut bonds. The insulator was melted and quenched between the faces by the learned potential PET-MAD, with every mass set to 25 u, under restraints that keep the channel whole, its back bonds free of anions, the anions apart and the film unpolarised. Then r²SCAN relaxed it for up to about eight steps at one k-point, with the channel's inner planes held, and lined up the two sides by the potentials at their atoms. The insulator's edges are medians over 6 cells of the glass alone, which PET-MAD quenched and r²SCAN relaxed. They are from PBE0 with 1/ε∞ of exact exchange, in one snapshot of PET-MAD's zero-point and 300 K vibrations. The channel's edges are HSE06's at r²SCAN's lattice, with the valence edge raised as spin–orbit coupling raises r²SCAN's. The code is our DFT code, but for the channel's lattice and spin–orbit shift and the glass's ε∞, which are VASP's.", "check_against_measurements": {"summary": "This method failed its check, against internal photoemission from one group on 12 channels and photoemission from seven groups on silicon. Between channels, a change in the insulator's conduction edge over the channel's valence edge was 0.68 eV off (root mean square), where 0.5 was allowed and predicting no change gives 0.70. A change of insulator was 0.69 eV off for electrons, against 0.64, and 0.87 for holes, against 0.92. Without silica, both were about twice as far off as predicting no change. Against internal photoemission, the conduction edges of insulators other than silica lay 0.5 eV too low on silicon, on average, and 0.5 eV too high on germanium. Barriers for holes were 0.7 eV too high on average, and Al₂O₃'s and HfO₂'s on silicon 0.9 to 2.3 eV too high. Nine of the alloy channels weren't compared, SiGe among them. The channel's gap, which the barrier for electrons subtracts, is unchecked, as are the density, the permittivity and the bonds.", "properties": {}}, "caveats": ["The potential feels no long-range field, and it sets where the ions near the interface end up, and so the interface's dipole. Melting eight pairs again in r²SCAN moved their mean barriers by up to 0.7 eV, and the standard errors leave that out.", "A stack has a gap if r²SCAN gives it over 0.3 eV at its one k-point. The others are averaged in, and the mean is unsound if they are the majority.", "By our own rule, a cell is partly crystallised if its cations' strongest Bragg peak is over half a perfect crystal's. Glassy ones have 0.15 to 0.4 of it, and some lie between.", "The hybrid's gaps of these glasses can miss those of real films by about 2 eV either way. Silica's is 9.9 eV against a measured 8.9 (Afanas'ev and Stesmans, 2000)."], "this_stack": {"electron_barrier_ev": 1.168, "hole_barrier_ev": 1.634, "r2scan_gap_at_one_k_point_ev": 1.406}, "mean_of_all_stacks": {"electron_barrier_ev": 1.338, "hole_barrier_ev": 1.461, "percent_with_a_gap": 100.0}, "partly_crystallised": false, "strongest_bragg_peak_of_the_cations": 0.206, "mean_atom_of_the_channel_faces": {"bonds_to_insulator_anions": 2.375, "bonds_to_insulator_cations": 0.062, "bonds_along_the_face": 0.0, "share_with_under_four_bonds": 0.0}, "largest_force_left_ev_angstrom": 0.07, "quench_ps": 13.8, "structure_from_learned_potential": {"lattice_angstrom": [[11.81, 0.0, 0.0], [0.0, 11.81, 0.0], [0.0, 0.0, 35.214]], "sites_fractional": [["In", 0.0321, 0.0389, 0.4124], ["In", 0.2461, 0.2771, 0.4264], ["In", 0.993, 0.5184, 0.4129], ["In", 0.2401, 0.7326, 0.4217], ["In", 0.4824, 0.007, 0.4197], ["In", 0.7766, 0.2798, 0.4214], ["In", 0.5049, 0.4753, 0.4213], ["In", 0.7171, 0.7436, 0.4217], ["P", 0.1195, 0.3782, 0.3762], ["P", 0.3626, 0.1386, 0.3795], ["P", 0.1323, 0.8757, 0.3798], ["P", 0.3812, 0.6165, 0.3818], ["P", 0.6319, 0.3673, 0.3764], ["P", 0.8808, 0.1411, 0.375], ["P", 0.606, 0.872, 0.3764], ["P", 0.8634, 0.6453, 0.3765], ["In", 0.0049, 0.2556, 0.3324], ["In", 0.2543, 0.0032, 0.3358], ["In", 0.0017, 0.7566, 0.3354], ["In", 0.2516, 0.5005, 0.3362], ["In", 0.4984, 0.2467, 0.3357], ["In", 0.7466, 0.9982, 0.3379], ["In", 0.4948, 0.7429, 0.3351], ["In", 0.7508, 0.5034, 0.3357], ["P", 0.125, 0.125, 0.2934], ["P", 0.375, 0.375, 0.2934], ["P", 0.125, 0.625, 0.2934], ["P", 0.375, 0.875, 0.2934], ["P", 0.625, 0.125, 0.2934], ["P", 0.875, 0.375, 0.2934], ["P", 0.625, 0.625, 0.2934], ["P", 0.875, 0.875, 0.2934], ["In", 0.0, 0.0, 0.2515], ["In", 0.25, 0.25, 0.2515], ["In", 0.0, 0.5, 0.2515], ["In", 0.25, 0.75, 0.2515], ["In", 0.5, 0.0, 0.2515], ["In", 0.75, 0.25, 0.2515], ["In", 0.5, 0.5, 0.2515], ["In", 0.75, 0.75, 0.2515], ["P", 0.125, 0.375, 0.2096], ["P", 0.375, 0.125, 0.2096], ["P", 0.125, 0.875, 0.2096], ["P", 0.375, 0.625, 0.2096], ["P", 0.625, 0.375, 0.2096], ["P", 0.875, 0.125, 0.2096], ["P", 0.625, 0.875, 0.2096], ["P", 0.875, 0.625, 0.2096], ["In", 0.0, 0.25, 0.1677], ["In", 0.25, 0.0, 0.1677], ["In", 0.0, 0.75, 0.1677], ["In", 0.25, 0.5, 0.1677], ["In", 0.5, 0.25, 0.1677], ["In", 0.75, 0.0, 0.1677], ["In", 0.5, 0.75, 0.1677], ["In", 0.75, 0.5, 0.1677], ["P", 0.125, 0.125, 0.1258], ["P", 0.375, 0.375, 0.1258], ["P", 0.125, 0.625, 0.1258], ["P", 0.375, 0.875, 0.1258], ["P", 0.625, 0.125, 0.1258], ["P", 0.875, 0.375, 0.1258], ["P", 0.625, 0.625, 0.1258], ["P", 0.875, 0.875, 0.1258], ["In", 0.0032, 0.0016, 0.0836], ["In", 0.2389, 0.2606, 0.0809], ["In", 0.0082, 0.493, 0.0811], ["In", 0.249, 0.7517, 0.0853], ["In", 0.4947, 0.0075, 0.0851], ["In", 0.7455, 0.257, 0.0832], ["In", 0.4962, 0.5018, 0.0842], ["In", 0.7532, 0.747, 0.084], ["P", 0.1185, 0.3742, 0.0291], ["P", 0.3774, 0.1387, 0.0433], ["P", 0.1302, 0.8751, 0.0413], ["P", 0.3708, 0.6297, 0.0432], ["P", 0.6197, 0.3819, 0.0401], ["P", 0.8879, 0.1438, 0.0427], ["P", 0.6269, 0.885, 0.0467], ["P", 0.8783, 0.6183, 0.0425], ["In", 0.9364, 0.2552, 0.9793], ["In", 0.2674, 0.0006, 0.005], ["In", 0.994, 0.7554, 0.0028], ["In", 0.2684, 0.4992, 0.9937], ["In", 0.4988, 0.2601, 0.9963], ["In", 0.7676, 0.0042, 0.0085], ["In", 0.5201, 0.7415, 0.0084], ["In", 0.7352, 0.5175, 0.9977], ["Nb", 0.9535, 0.7046, 0.7474], ["Nb", 0.9524, 0.6252, 0.649], ["Si", 0.9131, 0.9764, 0.7851], ["Si", 0.2033, 0.2308, 0.6893], ["Nb", 0.4329, 0.1998, 0.9023], ["O", 0.6995, 0.4161, 0.497], ["N", 0.1112, 0.6749, 0.7426], ["N", 0.2002, 0.0799, 0.7917], ["O", 0.9452, 0.4022, 0.8331], ["Nb", 0.8631, 0.4215, 0.7864], ["N", 0.5789, 0.8868, 0.8028], ["O", 0.0569, 0.2498, 0.9302], ["O", 0.2006, 0.104, 0.5642], ["O", 0.6498, 0.5722, 0.4434], ["Nb", 0.5907, 0.5058, 0.7617], ["O", 0.1686, 0.059, 0.961], ["N", 0.647, 0.0993, 0.7414], ["N", 0.5121, 0.5867, 0.8796], ["Nb", 0.6509, 0.5272, 0.6759], ["Nb", 0.7159, 0.3756, 0.9186], ["O", 0.5323, 0.2286, 0.6929], ["O", 0.2366, 0.3628, 0.6816], ["Nb", 0.1395, 0.9188, 0.7849], ["O", 0.7909, 0.7461, 0.7667], ["O", 0.8147, 0.6535, 0.9248], ["Nb", 0.7236, 0.7987, 0.8093], ["O", 0.3456, 0.2498, 0.7944], ["Si", 0.2176, 0.6732, 0.5261], ["N", 0.5643, 0.6116, 0.7157], ["Nb", 0.4295, 0.2475, 0.4949], ["N", 0.037, 0.2442, 0.7808], ["O", 0.3779, 0.002, 0.684], ["Nb", 0.6777, 0.0975, 0.9338], ["O", 0.9142, 0.3171, 0.6152], ["O", 0.2518, 0.9671, 0.5018], ["N", 0.4311, 0.0614, 0.7617], ["O", 0.2109, 0.8898, 0.7381], ["O", 0.7767, 0.0203, 0.5227], ["O", 0.0683, 0.2178, 0.698], ["O", 0.1711, 0.837, 0.8282], ["Si", 0.4581, 0.2955, 0.8162], ["Si", 0.7147, 0.2839, 0.5109], ["Si", 0.1733, 0.5046, 0.4722], ["Nb", 0.462, 0.5722, 0.9331], ["O", 0.0955, 0.2192, 0.855], ["O", 0.3896, 0.9311, 0.9687], ["Si", 0.7534, 0.5165, 0.4707], ["O", 0.9115, 0.7091, 0.6984], ["Nb", 0.7751, 0.7714, 0.5135], ["O", 0.144, 0.3775, 0.4654], ["N", 0.4853, 0.723, 0.9482], ["Si", 0.5396, 0.8832, 0.5513], ["N", 0.6509, 0.4125, 0.7178], ["O", 0.1032, 0.8227, 0.5877], ["O", 0.4464, 0.8636, 0.5179], ["Nb", 0.1408, 0.1181, 0.9148], ["O", 0.5704, 0.0186, 0.5498], ["Si", 0.4702, 0.7169, 0.7075], ["O", 0.6996, 0.4409, 0.8697], ["Nb", 0.282, 0.1818, 0.5988], ["N", 0.5757, 0.6541, 0.7973], ["O", 0.5634, 0.4858, 0.6396], ["Nb", 0.9088, 0.0044, 0.55], ["O", 0.9273, 0.5472, 0.7646], ["O", 0.0213, 0.0842, 0.5202], ["O", 0.5837, 0.0009, 0.6673], ["N", 0.6487, 0.9133, 0.9392], ["Nb", 0.4819, 0.8894, 0.9297], ["O", 0.5104, 0.0527, 0.9086], ["N", 0.4227, 0.0857, 0.6113], ["O", 0.4929, 0.4064, 0.7902], ["O", 0.8944, 0.0622, 0.7491], ["O", 0.814, 0.3818, 0.9668], ["O", 0.4702, 0.7993, 0.7443], ["O", 0.2654, 0.2287, 0.5046], ["Si", 0.3095, 0.1432, 0.7681], ["Nb", 0.0094, 0.3482, 0.8797], ["O", 0.5539, 0.192, 0.8148], ["Si", 0.8669, 0.7044, 0.8853], ["O", 0.3387, 0.6767, 0.7026], ["O", 0.7729, 0.2208, 0.6704], ["N", 0.0057, 0.0304, 0.8181], ["Nb", 0.8886, 0.9812, 0.8686], ["N", 0.9897, 0.8644, 0.7678], ["Nb", 0.6954, 0.2516, 0.7123], ["O", 0.2272, 0.1615, 0.65], ["O", 0.4375, 0.4733, 0.9762], ["O", 0.8228, 0.1216, 0.9551], ["O", 0.2393, 0.5439, 0.5097], ["O", 0.2656, 0.7525, 0.4901], ["O", 0.6263, 0.4904, 0.9423], ["O", 0.3754, 0.7663, 0.8111], ["Si", 0.0881, 0.1504, 0.8139], ["O", 0.4462, 0.1142, 0.4709], ["N", 0.9111, 0.8355, 0.544], ["O", 0.4934, 0.8646, 0.5938], ["N", 0.76, 0.6857, 0.8507], ["N", 0.8831, 0.073, 0.5957], ["O", 0.2836, 0.1266, 0.8908], ["O", 0.6155, 0.1155, 0.9832], ["O", 0.0872, 0.4667, 0.8989], ["Nb", 0.2185, 0.7364, 0.6164], ["N", 0.7175, 0.4768, 0.7948], ["N", 0.0313, 0.4956, 0.652], ["N", 0.8306, 0.3048, 0.7463], ["O", 0.8687, 0.3242, 0.8994], ["Nb", 0.763, 0.0321, 0.4665], ["N", 0.7642, 0.2037, 0.4747], ["O", 0.2481, 0.6183, 0.8626], ["O", 0.4087, 0.8438, 0.8845], ["O", 0.7736, 0.0719, 0.8835], ["O", 0.2818, 0.5743, 0.9365], ["Si", 0.4935, 0.7746, 0.7891], ["N", 0.7342, 0.8519, 0.4692], ["Si", 0.0093, 0.7506, 0.5645], ["O", 0.6421, 0.796, 0.5447], ["O", 0.9059, 0.0012, 0.4503], ["N", 0.399, 0.2555, 0.9473], ["Nb", 0.287, 0.7638, 0.8578], ["O", 0.7943, 0.5754, 0.6553], ["O", 0.1888, 0.7831, 0.9035], ["Nb", 0.9605, 0.2067, 0.7385], ["Nb", 0.172, 0.1025, 0.5049], ["Nb", 0.1818, 0.4457, 0.6378], ["Nb", 0.4566, 0.9214, 0.6433], ["O", 0.6854, 0.6896, 0.9864], ["Nb", 0.5026, 0.0813, 0.7052], ["Nb", 0.5724, 0.0543, 0.7863], ["O", 0.6538, 0.0499, 0.4295], ["O", 0.3739, 0.877, 0.4448], ["N", 0.8028, 0.6271, 0.4959], ["N", 0.8069, 0.9394, 0.8153], ["Nb", 0.6338, 0.573, 0.8471], ["O", 0.7854, 0.2668, 0.55], ["N", 0.1297, 0.6011, 0.4421], ["O", 0.4354, 0.3162, 0.8606], ["N", 0.1079, 0.7297, 0.6612], ["O", 0.081, 0.6823, 0.5314], ["O", 0.283, 0.7065, 0.5636], ["Nb", 0.1953, 0.7502, 0.7067], ["O", 0.5803, 0.2497, 0.5213], ["N", 0.6238, 0.2463, 0.9156], ["O", 0.6396, 0.2143, 0.6073], ["N", 0.4099, 0.3556, 0.4556], ["O", 0.995, 0.6626, 0.8787], ["O", 0.8464, 0.4479, 0.4429], ["O", 0.403, 0.2423, 0.5602], ["O", 0.0707, 0.6588, 0.959], ["O", 0.1445, 0.1267, 0.4505], ["O", 0.9535, 0.6646, 0.5958], ["Si", 0.3422, 0.8696, 0.4894], ["Nb", 0.7595, 0.795, 0.9505], ["Nb", 0.8128, 0.2199, 0.6028], ["N", 0.2527, 0.5775, 0.6265], ["N", 0.8554, 0.8476, 0.8941], ["Nb", 0.5289, 0.1505, 0.5779], ["O", 0.0309, 0.0236, 0.895], ["O", 0.3078, 0.8434, 0.6393], ["N", 0.8653, 0.8644, 0.9814], ["Nb", 0.1343, 0.6354, 0.912], ["O", 0.2191, 0.3335, 0.5994], ["O", 0.2772, 0.1846, 0.7253], ["O", 0.5072, 0.7882, 0.6703]]}, "structure_after_r2scan": {"lattice_angstrom": [[11.81, 0.0, 0.0], [0.0, 11.81, 0.0], [0.0, 0.0, 35.214]], "sites_fractional": [["In", 0.0311, 0.0327, 0.4123], ["In", 0.2446, 0.2685, 0.4272], ["In", 0.9911, 0.5116, 0.4132], ["In", 0.2381, 0.7248, 0.4222], ["In", 0.4795, 0.9985, 0.4202], ["In", 0.7775, 0.2719, 0.423], ["In", 0.5041, 0.4682, 0.4226], ["In", 0.7135, 0.735, 0.4227], ["P", 0.1188, 0.3728, 0.3768], ["P", 0.3623, 0.1341, 0.3801], ["P", 0.1321, 0.8698, 0.38], ["P", 0.3806, 0.6107, 0.3825], ["P", 0.6323, 0.3623, 0.3775], ["P", 0.8803, 0.1375, 0.3753], ["P", 0.6053, 0.8662, 0.3772], ["P", 0.8621, 0.641, 0.3774], ["In", 0.0029, 0.2531, 0.3325], ["In", 0.2527, 0.0006, 0.3362], ["In", 0.9993, 0.7537, 0.3357], ["In", 0.2493, 0.4974, 0.3367], ["In", 0.497, 0.2445, 0.3362], ["In", 0.7444, 0.9951, 0.3384], ["In", 0.4924, 0.74, 0.3353], ["In", 0.7487, 0.5004, 0.3362], ["P", 0.125, 0.125, 0.2934], ["P", 0.375, 0.375, 0.2934], ["P", 0.125, 0.625, 0.2934], ["P", 0.375, 0.875, 0.2934], ["P", 0.625, 0.125, 0.2934], ["P", 0.875, 0.375, 0.2934], ["P", 0.625, 0.625, 0.2934], ["P", 0.875, 0.875, 0.2934], ["In", 0.0, 0.0, 0.2515], ["In", 0.25, 0.25, 0.2515], ["In", 0.0, 0.5, 0.2515], ["In", 0.25, 0.75, 0.2515], ["In", 0.5, 0.0, 0.2515], ["In", 0.75, 0.25, 0.2515], ["In", 0.5, 0.5, 0.2515], ["In", 0.75, 0.75, 0.2515], ["P", 0.125, 0.375, 0.2096], ["P", 0.375, 0.125, 0.2096], ["P", 0.125, 0.875, 0.2096], ["P", 0.375, 0.625, 0.2096], ["P", 0.625, 0.375, 0.2096], ["P", 0.875, 0.125, 0.2096], ["P", 0.625, 0.875, 0.2096], ["P", 0.875, 0.625, 0.2096], ["In", 0.0, 0.25, 0.1677], ["In", 0.25, 0.0, 0.1677], ["In", 0.0, 0.75, 0.1677], ["In", 0.25, 0.5, 0.1677], ["In", 0.5, 0.25, 0.1677], ["In", 0.75, 0.0, 0.1677], ["In", 0.5, 0.75, 0.1677], ["In", 0.75, 0.5, 0.1677], ["P", 0.125, 0.125, 0.1258], ["P", 0.375, 0.375, 0.1258], ["P", 0.125, 0.625, 0.1258], ["P", 0.375, 0.875, 0.1258], ["P", 0.625, 0.125, 0.1258], ["P", 0.875, 0.375, 0.1258], ["P", 0.625, 0.625, 0.1258], ["P", 0.875, 0.875, 0.1258], ["In", 0.0049, 0.9995, 0.0835], ["In", 0.2399, 0.2591, 0.081], ["In", 0.0106, 0.4904, 0.0807], ["In", 0.2491, 0.7506, 0.0853], ["In", 0.4968, 0.0044, 0.0853], ["In", 0.7471, 0.2553, 0.0829], ["In", 0.4981, 0.4988, 0.0837], ["In", 0.7556, 0.7433, 0.0834], ["P", 0.1185, 0.3674, 0.0295], ["P", 0.3763, 0.133, 0.0439], ["P", 0.1278, 0.8705, 0.0409], ["P", 0.3691, 0.626, 0.0434], ["P", 0.6197, 0.3761, 0.0396], ["P", 0.889, 0.1406, 0.0422], ["P", 0.6265, 0.8799, 0.0467], ["P", 0.8768, 0.6107, 0.0416], ["In", 0.9258, 0.2396, 0.9771], ["In", 0.2662, 0.9954, 0.0051], ["In", 0.993, 0.7478, 0.002], ["In", 0.2671, 0.4931, 0.9955], ["In", 0.4975, 0.2501, 0.9969], ["In", 0.7674, 0.9987, 0.0089], ["In", 0.5175, 0.7372, 0.0085], ["In", 0.7344, 0.5083, 0.9955], ["Nb", 0.97, 0.6857, 0.7498], ["Nb", 0.9591, 0.6102, 0.6509], ["Si", 0.9135, 0.9597, 0.7855], ["Si", 0.2157, 0.2144, 0.69], ["Nb", 0.4262, 0.1829, 0.9036], ["O", 0.6971, 0.4054, 0.4972], ["N", 0.1303, 0.6727, 0.7458], ["N", 0.1934, 0.0828, 0.7894], ["O", 0.9504, 0.3963, 0.8339], ["Nb", 0.8919, 0.396, 0.7825], ["N", 0.5898, 0.8676, 0.8038], ["O", 0.0484, 0.2341, 0.9299], ["O", 0.1987, 0.0911, 0.564], ["O", 0.6498, 0.5651, 0.4451], ["Nb", 0.6072, 0.4849, 0.7613], ["O", 0.1628, 0.0469, 0.9609], ["N", 0.6412, 0.0851, 0.7417], ["N", 0.4985, 0.5709, 0.88], ["Nb", 0.6579, 0.5078, 0.6757], ["Nb", 0.7081, 0.3598, 0.9167], ["O", 0.5273, 0.2115, 0.6921], ["O", 0.2425, 0.3478, 0.6833], ["Nb", 0.1433, 0.9139, 0.782], ["O", 0.8184, 0.7117, 0.7769], ["O", 0.8187, 0.6368, 0.9296], ["Nb", 0.7322, 0.7715, 0.815], ["O", 0.3581, 0.2455, 0.7927], ["Si", 0.2144, 0.6624, 0.5268], ["N", 0.5804, 0.5969, 0.716], ["Nb", 0.4273, 0.2393, 0.4953], ["N", 0.0131, 0.2386, 0.7829], ["O", 0.3723, 0.9817, 0.6842], ["Nb", 0.67, 0.08, 0.9336], ["O", 0.8972, 0.3147, 0.6184], ["O", 0.2518, 0.9572, 0.5023], ["N", 0.4272, 0.0419, 0.7654], ["O", 0.2166, 0.8898, 0.7357], ["O", 0.7747, 0.0099, 0.5235], ["O", 0.0853, 0.1937, 0.703], ["O", 0.1873, 0.8359, 0.8251], ["Si", 0.4672, 0.2811, 0.8188], ["Si", 0.7124, 0.2734, 0.5116], ["Si", 0.1701, 0.4949, 0.4726], ["Nb", 0.4541, 0.5583, 0.934], ["O", 0.0899, 0.2074, 0.8551], ["O", 0.3888, 0.9156, 0.9712], ["Si", 0.7528, 0.5077, 0.4722], ["O", 0.9228, 0.6918, 0.7017], ["Nb", 0.7771, 0.7615, 0.5151], ["O", 0.1405, 0.3677, 0.4661], ["N", 0.4818, 0.7092, 0.9489], ["Si", 0.5373, 0.8673, 0.5518], ["N", 0.6475, 0.3886, 0.7168], ["O", 0.1064, 0.8103, 0.5903], ["O", 0.4422, 0.8454, 0.5193], ["Nb", 0.1328, 0.1026, 0.9145], ["O", 0.5676, 0.002, 0.5489], ["Si", 0.4826, 0.6997, 0.7078], ["O", 0.6835, 0.4117, 0.8659], ["Nb", 0.2834, 0.1668, 0.5983], ["N", 0.5882, 0.6381, 0.798], ["O", 0.57, 0.4781, 0.6384], ["Nb", 0.9082, 0.9962, 0.5501], ["O", 0.9615, 0.5187, 0.762], ["O", 0.021, 0.0743, 0.5196], ["O", 0.5769, 0.9891, 0.6715], ["N", 0.6424, 0.897, 0.9399], ["Nb", 0.4759, 0.8729, 0.9305], ["O", 0.5033, 0.0366, 0.9101], ["N", 0.4226, 0.0687, 0.6103], ["O", 0.5188, 0.398, 0.7999], ["O", 0.8887, 0.0448, 0.7495], ["O", 0.8042, 0.3658, 0.9662], ["O", 0.4815, 0.7821, 0.7448], ["O", 0.2636, 0.2204, 0.5049], ["Si", 0.3137, 0.1354, 0.7695], ["Nb", 0.0079, 0.339, 0.8802], ["O", 0.5557, 0.1711, 0.8174], ["Si", 0.8597, 0.68, 0.8877], ["O", 0.3502, 0.6607, 0.7038], ["O", 0.7636, 0.192, 0.667], ["N", 0.0031, 0.0206, 0.8177], ["Nb", 0.8841, 0.9614, 0.8683], ["N", 0.9954, 0.853, 0.7678], ["Nb", 0.6932, 0.2273, 0.7099], ["O", 0.2358, 0.1463, 0.6509], ["O", 0.4356, 0.4597, 0.9774], ["O", 0.8166, 0.105, 0.9549], ["O", 0.2345, 0.533, 0.5106], ["O", 0.2613, 0.742, 0.491], ["O", 0.6226, 0.4762, 0.9408], ["O", 0.3863, 0.742, 0.8115], ["Si", 0.079, 0.1433, 0.8134], ["O", 0.4423, 0.1061, 0.4711], ["N", 0.9108, 0.8265, 0.5467], ["O", 0.4948, 0.8488, 0.5949], ["N", 0.7491, 0.6528, 0.8558], ["N", 0.8868, 0.0664, 0.5957], ["O", 0.2766, 0.1115, 0.8915], ["O", 0.6129, 0.1031, 0.9835], ["O", 0.0892, 0.4527, 0.9006], ["Nb", 0.2229, 0.7196, 0.6174], ["N", 0.7437, 0.4584, 0.7863], ["N", 0.0388, 0.4801, 0.6527], ["N", 0.8385, 0.2906, 0.7375], ["O", 0.8648, 0.3196, 0.8992], ["Nb", 0.7636, 0.0203, 0.4672], ["N", 0.7633, 0.1929, 0.4757], ["O", 0.2411, 0.6046, 0.8616], ["O", 0.4051, 0.8292, 0.8845], ["O", 0.7711, 0.0525, 0.884], ["O", 0.2795, 0.5624, 0.9372], ["Si", 0.5047, 0.757, 0.7895], ["N", 0.7386, 0.8406, 0.4702], ["Si", 0.01, 0.742, 0.567], ["O", 0.6414, 0.782, 0.545], ["O", 0.906, 0.9931, 0.4501], ["N", 0.3953, 0.2405, 0.9484], ["Nb", 0.2902, 0.7479, 0.8557], ["O", 0.804, 0.5579, 0.6582], ["O", 0.1862, 0.7718, 0.9009], ["Nb", 0.9589, 0.1854, 0.7371], ["Nb", 0.1714, 0.0928, 0.5048], ["Nb", 0.1888, 0.4301, 0.639], ["Nb", 0.4611, 0.9052, 0.6447], ["O", 0.6814, 0.6801, 0.9875], ["Nb", 0.4853, 0.0702, 0.7076], ["Nb", 0.5724, 0.0354, 0.7872], ["O", 0.6512, 0.0372, 0.4316], ["O", 0.3732, 0.8656, 0.4458], ["N", 0.8032, 0.6167, 0.4982], ["N", 0.8109, 0.9175, 0.8157], ["Nb", 0.6173, 0.548, 0.8473], ["O", 0.7831, 0.2578, 0.5506], ["N", 0.1279, 0.593, 0.4427], ["O", 0.4309, 0.298, 0.8624], ["N", 0.1154, 0.7142, 0.6635], ["O", 0.0786, 0.6735, 0.5332], ["O", 0.2819, 0.6925, 0.5643], ["Nb", 0.2093, 0.7418, 0.7071], ["O", 0.5781, 0.2381, 0.522], ["N", 0.6184, 0.2286, 0.9154], ["O", 0.6361, 0.1994, 0.6064], ["N", 0.408, 0.3477, 0.4562], ["O", 0.9891, 0.6433, 0.88], ["O", 0.8462, 0.4405, 0.4442], ["O", 0.4001, 0.228, 0.5604], ["O", 0.0733, 0.6527, 0.9585], ["O", 0.145, 0.1176, 0.4505], ["O", 0.9568, 0.6546, 0.5984], ["Si", 0.3399, 0.8575, 0.4902], ["Nb", 0.7569, 0.7822, 0.9513], ["Nb", 0.8073, 0.2096, 0.6036], ["N", 0.2605, 0.5617, 0.6273], ["N", 0.8453, 0.8251, 0.8925], ["Nb", 0.5274, 0.1354, 0.5764], ["O", 0.0251, 0.0041, 0.8952], ["O", 0.3142, 0.8199, 0.6427], ["N", 0.8601, 0.8562, 0.9815], ["Nb", 0.1325, 0.6258, 0.9109], ["O", 0.2212, 0.3186, 0.6007], ["O", 0.3018, 0.169, 0.724], ["O", 0.5172, 0.7728, 0.6706]]}, "definitions": "The barrier for holes is the channel's valence edge less the insulator's, and that for electrons is the insulator's conduction edge less the channel's. By our own rule, the glass's valence edge passes over one filled level for every 20 anions, which in oxides usually puts it 0.2 to 0.7 eV under the highest, and with nitrogen can put it further. Its conduction edge passes over up to as many empty levels that are spread over fewer than ten atoms.", "run_times": ["r²SCAN and HSE06 on the channel's crystal in our DFT code (8 atoms): 28 s on 16 vCPUs (AMD EPYC).", "melt, quench and vibrations of the glass with PET-MAD, 6 runs (104 atoms): 1,892 to 3,090 s each on 4 vCPUs (AMD EPYC).", "r²SCAN relaxation of the glass in our DFT code, 6 runs (104 atoms): 329 to 1,751 s each on 16 vCPUs (AMD EPYC, Intel Xeon).", "levels of the glass in our DFT code, once with HSE06 and twice with dielectric-dependent PBE0, 6 runs (104 atoms): 271 to 624 s each on 16 vCPUs (Intel Xeon).", "melt and quench of the insulator on the channel with PET-MAD, 10 runs (251 atoms): 1,198 to 1,576 s each on 16 vCPUs (AMD EPYC).", "r²SCAN relaxation of the stack in our DFT code, 10 runs (251 atoms): 214 to 502 s each on 16 vCPUs (AMD EPYC, Intel Xeon)."]}